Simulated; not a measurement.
{"formula": "TiCuGa", "space_group": "Cmcm", "property": "electric field gradients and quadrupole couplings", "method": {"name": "r²SCAN", "program": "dft", "known_error": "In our tests on 74 crystals, 83 quadrupole couplings of various elements lay typically 10% from the measured ones, and within 25% four times in five, though small ones can be far off."}, "notes": ["The gradients are for atoms at rest. Vzz is the tensor's principal value of largest size. A coupling is the size of eQVzz/h, for the isotope's tabulated quadrupole moment Q (Stone, IAEA, INDC(NDS)-0833, 2021)."], "caution": "Some of these results are doubtful; see the notes after them.", "structure": {"cell": {"a": 3.923, "b": 10.912, "c": 3.945}, "sites": [["Ti", "4c", 0, 0.0908, 0.25], ["Cu", "4c", 0, 0.7511, 0.25], ["Ga", "4c", 0, 0.4027, 0.25]], "relaxed_in": "r²SCAN", "starting_structure": "a calculated one from the Alexandria database"}, "values": {"sites": {"Ti": {"Vzz_1e21_V_per_m2": -1.59, "asymmetry": 0.54, "isotope": "49Ti", "quadrupole_coupling_size_MHz": 9.47, "highest_NQR_line_MHz": 1.97}, "Cu": {"Vzz_1e21_V_per_m2": -0.85, "asymmetry": 0.71, "Vzz_axis": "along c", "isotope": "63Cu", "quadrupole_coupling_size_MHz": 4.52, "highest_NQR_line_MHz": 2.45}, "Ga": {"Vzz_1e21_V_per_m2": -6.51, "asymmetry": 0.98, "isotope": "69Ga", "quadrupole_coupling_size_MHz": 26.9, "highest_NQR_line_MHz": 15.5}}}, "ground_state": {"method": "r²SCAN", "program": "dft", "energy_above_hull_meV_per_atom": 45, "magnetic_order": "none"}, "notes_on_the_results": {"notes": ["By Löwdin's projections, Cu's d orbitals hold 9.69 electrons, and dxy + dx²−y² − (dxz + dyz)/2 − dz² is −0.02, with z along the axis of Vzz. These counts move charge from anions to cations, so they compare only between sites with like neighbours, and to about 0.03 electron. A positive imbalance makes Vzz more positive, but uneven p orbitals, which aren't counted, often outweigh it.", "At Ti and Ga, a coarser mesh of k-points may change the gradient by up to a quarter, or by 0.04 × 10²¹ V/m² where it is small.", "Where the asymmetry is near 1, Vzz's sign and axis say little.", "The remaining notes are on the crystal's structure and ground state.", "The crystal lies 45 meV per atom above another structure of this formula, one built by analogy with a form of HfCuGa, in space group P6_3/mmc."]}, "run_times": {"this_property": ["r²SCAN single point with electric field gradients (6 atoms, 4,500 k-points): 9 s on 16 vCPUs (AMD EPYC).", "r²SCAN single point with electric field gradients (6 atoms, 2,160 k-points): 34 s on 4 vCPUs (Intel Xeon).", "r²SCAN single point (6 atoms, 972 k-points): 23 s on 4 vCPUs (Intel Xeon).", "Together these used 6.2 vCPU-minutes."]}}